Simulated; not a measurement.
{"formula": "SrCaAuSi3", "space_group": "Fmmm", "property": "orbital make-up of the electronic states", "method": {"name": "r²SCAN, with Löwdin's projections of the states", "program": "our DFT code", "known_error": "In our tests on 61 crystals, our DFT code and VASP agreed within 0.05 eV on a centre and 1 point on a share nine times in ten, but another choice of orbitals often changes a share by 10 to 60% of itself, and typically moves a centre by 0.1 eV, or by 0.3 for an early metal's d and 0.7 for a metal's p."}, "notes": ["Our DFT code projects the states on free atoms' orbitals, made orthogonal by Löwdin's method, and our own script averages over energy, so counts and shares are approximate.", "A shell's centre is the mean energy of the middle 80% of its filled states, over all its element's atoms, and its marks are the means around their 10% and 90% points. Its count includes its share of the bonds, so a formally empty shell has one too.", "Energies are from the Fermi level, and states are counted down to −12 eV, or −17 for Si 3p. A shell may have gaps between its marks, so its centre is a mean and needn't be a level. Weight in a distant band can pull a mark far out, and the centre too.", "Densities of states are of both spins, and are converged to about 5%, except beside narrow peaks and in dips. Those at the Fermi level are averaged over about 0.1 eV, so beside a steep edge they take in its tail.", "The rest of the states lies in shells that aren't named, such as most elements' outer s, or in no orbital, as between the atoms. Most metals' empty p shells aren't projected on, so their neighbours' counts and shares take in part of that weight.", "The empty d shells of Sr and Ca are projected on for the shares, and not for the counts.", "The d shells of Sr and Ca are wide enough to take in part of the neighbours' states, so their weight at the Fermi level can be too high.", "These states are calculated without spin–orbit coupling, which would split Au 5d."], "structure": {"cell": {"a": 8.299, "b": 9.032, "c": 14.375}, "sites": [["Sr", "8f", 0.25, 0.25, 0.25], ["Ca", "8h", 0, 0.2475, 0], ["Au", "8i", 0, 0, 0.3357], ["Si", "8i", 0, 0, 0.1626], ["Si", "16n", 0.2455, 0, 0.0806]], "relaxed_in": "r²SCAN", "starting_structure": "a calculated one from the Open Quantum Materials Database"}, "values": {"filled_shells": {"Au 5d": {"electrons_per_atom": 9.7, "centre_eV": -5.54, "lower_mark_eV": -6.7, "upper_mark_eV": -4.2}, "Si 3p": {"electrons_per_atom": 3.5, "centre_eV": -3.23, "lower_mark_eV": -7.3, "upper_mark_eV": -0.8}}, "states_at_the_fermi_level_per_eV_per_atom": 0.12, "mean_states_per_eV_per_atom_in_ranges_from_the_fermi_level": {"−1.5 to 0 eV": 0.33, "−0.3 to 0 eV": 0.17, "0 to 0.3 eV": 0.15, "0 to 1.5 eV": 0.3}, "shares_at_the_fermi_level_percent": {"Si 3p": 42, "Sr 4d": 27, "Ca 3d": 16, "Au 5d": 3, "the rest": 13}, "states_at_the_fermi_level_per_eV_per_atom_of_its_element": {"Sr 4d": 0.2, "Ca 3d": 0.11, "Au 5d": 0.02, "Si 3p": 0.1}}, "ground_state": {"method": "r²SCAN", "program": "our DFT code", "energy_above_hull_meV_per_atom": 11, "magnetic_order": "none"}, "notes_on_the_results": {"notes": ["Within 1.5 eV of the Fermi level the density of states, per eV and atom and averaged over about 0.1 eV, is highest (0.59) at −1.00 eV. It stays above half of that from −1.23 to −0.38 eV. Within 1.5 eV of the Fermi level it is lowest (0.12) at the Fermi level."]}, "run_times": {"this_property": ["Our DFT code, r²SCAN single point with density of states, 2 runs (12 atoms, 7×7×7 k-mesh, 12×12×12 k-mesh for the density of states): 40 to 41 s each on 16 vCPUs (AMD EPYC).", "Of these, the runs added for the analysis of the shells (methods run: r²SCAN) used 11 vCPU-minutes.", "Of these, the runs added for the analysis of the Fermi level (methods run: r²SCAN) used 11 vCPU-minutes.", "A calculation may also rest on runs that weren't added for it."]}}